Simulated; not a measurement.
{"formula": "Li4TcH6", "space_group": "C2/c", "property": "band gap", "method": {"name": "HSE06, without phonons or spin–orbit coupling", "program": "dft", "known_error": "In our one test on a magnet of a 4d or 5d metal HSE06's gap was about 2 eV wider than the measured one, and in 44 magnetic insulators of 3d metals it missed by 0.7 eV on average."}, "notes": ["The least direct gap is taken within one spin.", "HSE06's band edges were sought on its k-mesh, at points where the ground state's bands lie at or near their edges, and where its own levels pointed to a narrower gap. So a place that symmetry doesn't fix is usually taken from those bands, and is only rough.", "An atomic sphere holds only a third to three quarters of a 4d or 5d ion's spin.", "Coordinates of k are in the reciprocal axes of the conventional cell.", "The remaining notes are on the crystal's structure and ground state.", "r²SCAN can choose the wrong magnetic order, or give one to a crystal that really has none."], "caution": "Some of these results are doubtful; see the notes after them.", "structure": {"cell": {"a": 8.294, "b": 8.154, "c": 5.746, "beta": 91.15}, "sites": [["Li", "4e", 0, 0.1194, 0.25], ["Li", "4e", 0, 0.7611, 0.25], ["Li", "8f", 0.1715, 0.4234, 0.4076], ["Tc", "4c", 0.25, 0.25, 0], ["H", "8f", 0.0705, 0.362, 0.0414], ["H", "8f", 0.1222, 0.0797, 0.9441], ["H", "8f", 0.2397, 0.2887, 0.6971]], "relaxed_in": "r²SCAN", "starting_structure": "a guess, made by putting other elements into another crystal's structure, and relaxing or resizing it with learned potentials"}, "values": {"band_gap_eV": 1.54, "gap_type": "indirect", "valence_top_at": "near k = (0.71, 0, −0.45)", "conduction_bottom_at": "zone-boundary point k = (1, 0, 0)", "least_direct_gap_eV": 1.61, "least_direct_gap_at": "zone-boundary point k = (1, 0, 0)", "sizes_of_the_largest_moments_within_atomic_spheres_μB": {"Tc": 0.43}}, "ground_state": {"method": "r²SCAN", "program": "dft", "energy_above_hull_meV_per_atom": 47, "band_gap_eV": 0.51, "magnetic_order": "ferromagnetic", "kind_of_order_is_decided_in_this_method": false}, "notes_on_the_results": {"notes": ["Both edges belong to the minority spin.", "HSE06 can hold up moments and open a false gap in a compound of a 4d or 5d metal that is really a metal, as many ruthenates and molybdates are.", "The remaining notes are on the crystal's structure and ground state.", "The crystal's relaxation began in space group R-3c with 22 atoms in the primitive cell, and didn't keep that symmetry.", "The magnetic order is undecided, since the lowest states are too close to rank with confidence.", "The gap depends on the order: in r²SCAN and on the same k-points, another state, with opposed spins and no net moment, has a gap that is 0.21 eV wider."]}, "run_times": {"this_property": ["HSE06 single point with band energies (22 atoms, 36 k-points, bands at 5 k-points, spin-polarised): 56 s on 16 vCPUs (Intel Xeon)."]}}